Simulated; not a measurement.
{"step": "CH3CO* → CH3C* + O*", "face": "NiSi(111)", "about": "Part of a network of reactions for the thermal atomic layer deposition of NiSi on itself. The slab was cut from the crystal at rev-vdW-DF2's lattice (a = 5.156, b = 3.364, c = 5.600 Å), and is 8.2 Å thick, with its lowest 57% of atoms held and Ni and Si outermost. In rev-vdW-DF2 it had the lowest surface energy, by only 1 to 3%, of 39 endings of 9 low-index faces that aren't polar, each in its smallest cell, at chemical potentials midway between those of the film's equilibria with its two neighbouring solids. In rev-vdW-DF2's tests of this slab with Cl, CO and an adatom, a finer k-mesh than the energies' moved an energy of adsorption by up to 0.01 eV (0.8%), a wider cell (where the site was the same) by 0.009 eV (0.7%), and more held layers by 0.03 eV (2.3%), where the percentages are of those energies' mean size.", "method": "Plane-wave PAW DFT in our DFT code. rev-vdW-DF2 made the structures and vibrations, from starts that learned potentials proposed, and r²SCAN+rVV10, optB88-vdW and RPBE are single points on those structures. optB88-vdW is close kin to rev-vdW-DF2, so their agreement shows little, and RPBE has no dispersion, so it binds large fragments too weakly. A star marks what is adsorbed. Each fragment is alone in its cell on a clean face, where a film that grows is crowded and rough. Energies are electronic, with no zero-point energy unless they say so. The slab is Ni42Si48, with its lowest 51 atoms held, in a cell of 1.16 nm² by 25 Å, with a dipole correction. Its k-mesh is 2×2 shifted for structures and 3×3 shifted for energies, which are extrapolated from a Gaussian smearing of 0.2 eV. Each energy had a search for lower electronic states. rev-vdW-DF2's also tested for a magnet, and the other methods have spin only where it found one. Wavenumbers are with the slab held still, so by the reduced mass the stretch of a bond to one of its atoms is too low, by up to about half where that atom is much the lighter. Reactants and products are each at their lowest found, and apart, from runs that aren't among those timed here. Atoms count as bonded within 1.22 times the sum of their covalent radii plus 0.1 Å, and hollows of different stacking aren't told apart.", "search": "The learned potential PET-MAD began 18 scans and 40 guesses with the bonds half made, and refined the lowest, which it also tried at 24 other places. Another learned potential climbed from 32 copies of the lowest tops. DFT tried 2 of the lowest paths, and a lower one may exist. Moves between sites and conformers are taken to be faster than the step. One calculator jumped between all these structures, which is the likely cause of any warning on its trajectory's energy.", "known_errors": ["Against 15 barriers of small molecules on Ru, Rh, Ir and NiAl, derived from measurements (three are those of functionals that match molecular beams, one of them RPBE), the mean absolute error was 0.41 eV (46% of the mean size) in rev-vdW-DF2, 0.50 (55%) in r²SCAN+rVV10, 0.35 (39%) in optB88-vdW and 0.16 (18%) in RPBE. On average rev-vdW-DF2 put the 7 from the gas 0.56 eV (77%) too low, the 5 splittings on the surface 0.29 eV (31%) too low and the 3 recombinations 0.28 eV (22%) too high. In rev-vdW-DF2, 29 differences between them of over 0.2 eV (0.87 on average) were 58% off, and 86% had the right sign. So rev-vdW-DF2 missed our pass mark (0.2 eV and 25%, with differences under 50% off and 85% right in sign). RPBE met it. Trends between faces are barely tested. No measured case had a halogen, a precursor or a large ligand, or was on Mo or a silicide.", "A random 162 steps were searched again on PET-MAD alone, about three times as hard and from another seed. In rev-vdW-DF2 its top was over 0.1 eV lower (about 14% of a typical barrier) in 24, and that much higher in 11. Only 10 of the lower ones were converged saddles that lead to the products, and those were at most 0.5 eV lower.", "As a test of the program alone, VASP made r²SCAN+rVV10 single points on the same structures for 1099 steps of smaller fragments without spin. Its barriers differed from our DFT code's by a mean 0.004 eV (0.6% of their mean size), and by at most 0.03."], "outcome": "The top is a saddle that was converged on DFT's forces, with a negative curvature along its mode. DFT relaxations from its two sides gave the structures before and after it. Those could stop at 0.05 eV/Å, so either may be a shelf and no true minimum.", "top_above_the_reactants_eV": {"rev-vdW-DF2": 0.59, "r²SCAN+rVV10": 0.6, "optB88-vdW": 0.57, "RPBE": 0.79, "range": "0.22 eV, 35% of their mean size (0.03 eV without RPBE)"}, "reaction_energy_eV": {"rev-vdW-DF2": -0.76, "r²SCAN+rVV10": -0.85, "optB88-vdW": -0.78, "RPBE": -0.65, "range": "0.20 eV, 26% of their mean size (0.09 eV without RPBE)", "signs": "agree"}, "rates": {"about": "By transition-state theory, at kT/h over the highest in free energy of the top and the two sides, with no tunnelling, diffusion or count of equivalent paths. Where two fragments meet, a constant is per site, and is to be multiplied by both coverages. The adsorbate's atoms vibrate harmonically on a rigid slab, with imaginary modes and those under 50 cm⁻¹ raised to that, which understates the entropy of what is loosely bound.", "°C": [200, 300, 400], "forward": {"rev-vdW-DF2_zero_point_change_to_the_top_eV": -0.05, "rev-vdW-DF2_prefactor_over_the_top_at_300_°C_per_s": "7.4e+12", "log10_rate_constant_per_s": {"rev-vdW-DF2": [7.1, 8.1, 8.9], "r²SCAN+rVV10": [6.9, 8.0, 8.7], "optB88-vdW": [7.3, 8.3, 9.0], "RPBE": [5.0, 6.4, 7.4], "range": [2.3, 1.9, 1.6], "range_without_RPBE": [0.4, 0.3, 0.3]}}, "backward": {"rev-vdW-DF2_zero_point_change_to_the_top_eV": -0.01, "rev-vdW-DF2_prefactor_over_the_top_at_300_°C_per_s": "3.6e+12", "log10_rate_constant_per_s": {"rev-vdW-DF2": [-1.6, 0.9, 2.6], "r²SCAN+rVV10": [-2.8, -0.1, 1.8], "optB88-vdW": [-1.6, 0.8, 2.6], "RPBE": [-2.6, 0.1, 1.9], "range": [1.2, 1.0, 0.8], "range_without_RPBE": [1.2, 1.0, 0.8]}}}, "in_rev-vdW-DF2": {"apart": {"CH3CO*": "C to 2 Si; O to 1 Si", "CH3C*": "C to 3 Si", "O*": "O to 2 Si"}, "along_the_path": {"before": {"eV_against_the_top_on_the_structures_mesh": -0.26, "parting_C5–O6_Å": 1.5, "bonded": "C to 1 Ni and 1 Si; O to 2 Si"}, "top": {"eV_against_the_top_on_the_structures_mesh": 0.0, "parting_C5–O6_Å": 1.98, "bonded": "C to 1 Ni and 1 Si; O to 2 Si"}, "after": {"eV_against_the_top_on_the_structures_mesh": -0.93, "parting_C5–O6_Å": 3.11, "bonded": "C to 1 Ni and 2 Si; O to 2 Si"}}, "at_the_top": {"bonds_to_the_slab_Å": {"C5–Si(s)": [1.88], "C5–Ni(s)": [1.91], "O6–Si(s)": [1.75, 1.76]}, "own_bonds_Å": {"C1–H2": 1.1, "C1–H3": 1.1, "C1–H4": 1.1, "C1–C5": 1.5}, "bader_charge_e": -2.1, "bader_charges_e": {"C1": 0.05, "H2": 0.03, "H3": 0.02, "H4": 0.03, "C5": -0.77, "O6": -1.47}, "work_function_eV": {"clean": 4.92, "with_it": 4.61}, "d_band_centre_of_the_bonded_atoms_when_clean_eV": -1.9, "largest_move_of_a_slab_atom_Å": 0.46, "wavenumbers_cm-1": "314i 157 185 217 293 362 491 524 552 932 1018 1095 1333 1394 1423 2923 2988 2998", "structure_Å": "C1 0.00 0.00 2.26; H2 0.02 1.03 2.66; H3 0.81 -0.59 2.73; H4 -0.96 -0.45 2.57; C5 0.08 -0.02 0.77; O6 1.94 0.67 0.68; Si(s) 0.16 -1.49 -0.39; Ni(s) -0.82 1.17 -0.42; Si(s) 1.38 2.00 -0.33; Si(s) 3.09 -0.19 -0.31"}}, "run_times": ["a search for a fragment's poses with the learned potential PET-MAD (96 atoms): 481 s on 16 vCPUs (AMD EPYC).", "a search for a step's saddles with the learned potential PET-MAD (96 atoms): 989 s on 16 vCPUs (AMD EPYC).", "rev-vdW-DF2 search for a saddle and its ends in our DFT code, with the learned potential PET-MAD choosing the steps (96 atoms): 588 s on 16 vCPUs (AMD EPYC).", "rev-vdW-DF2 relaxation of a slab in our DFT code (90 atoms): 40 s on 16 vCPUs (AMD EPYC).", "rev-vdW-DF2 single point on a slab in our DFT code, with a search for lower electronic states, 3 runs (90 to 96 atoms): 27 to 313 s each on 16 vCPUs (AMD EPYC).", "r²SCAN+rVV10 single point on a slab in our DFT code, with a search for lower electronic states, 2 runs (90 to 96 atoms): 126 to 140 s each on 16 vCPUs (AMD EPYC).", "optB88-vdW single point on a slab in our DFT code, with a search for lower electronic states, 2 runs (90 to 96 atoms): 44 to 82 s each on 16 vCPUs (AMD EPYC, Intel Xeon).", "RPBE single point on a slab in our DFT code, with a search for lower electronic states, 2 runs (90 to 96 atoms): 29 to 83 s each on 16 vCPUs (AMD EPYC).", "searches for saddles and their ends with a learned potential, and not DFT (96 atoms): 19 s on one shared H100.", "rev-vdW-DF2 force constants of an adsorbate by finite differences in our DFT code (96 atoms): 685 s on 16 vCPUs (AMD EPYC)."]}